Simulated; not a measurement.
{"formula": "PdAu3I8", "space_group": "C2/m", "property": "orbital make-up of the electronic states", "method": {"name": "r²SCAN+rVV10, with Löwdin's projections of the states", "program": "our DFT code", "known_error": "In our tests on 61 crystals, our DFT code and VASP agreed within 0.05 eV on a centre and 1 point on a share nine times in ten, but another choice of orbitals often changes a share by 10 to 60% of itself, and typically moves a centre by 0.1 eV, or by 0.3 for an early metal's d and 0.7 for a metal's p."}, "notes": ["Our DFT code projects the states on free atoms' orbitals, made orthogonal by Löwdin's method, and our own script averages over energy, so counts and shares are approximate.", "A shell's centre is the mean energy of the middle 80% of its filled states, over all its element's atoms, and its marks are the means around their 10% and 90% points. Its count includes its share of the bonds, so a formally empty shell has one too.", "Energies are from the Fermi level, and states are counted down to −12 eV, or −17 for I 5p. A shell may have gaps between its marks, so its centre is a mean and needn't be a level. Weight in a distant band can pull a mark far out, and the centre too.", "Densities of states are of both spins, and are converged to about 5%, except beside narrow peaks and in dips. Those at the Fermi level are averaged over about 0.1 eV, so beside a steep edge they take in its tail.", "The rest of the states lies in shells that aren't named, such as most elements' outer s, or in no orbital, as between the atoms. Most metals' empty p shells aren't projected on, so their neighbours' counts and shares take in part of that weight.", "These states are calculated without spin–orbit coupling, which would split Au 5d and I 5p."], "caution": "The crystal's structure or ground state is in some doubt; see the notes after the results.", "values": {"filled_shells": {"Pd 4d": {"electrons_per_atom": 9.1, "centre_eV": -2.64, "lower_mark_eV": -4.8, "upper_mark_eV": -1.0}, "Au 5d": {"electrons_per_atom": 9.6, "centre_eV": -4.03, "lower_mark_eV": -5.5, "upper_mark_eV": -2.2}, "I 5p": {"electrons_per_atom": 5.2, "centre_eV": -3.01, "lower_mark_eV": -5.4, "upper_mark_eV": -1.0}}, "states_at_the_fermi_level_per_eV_per_atom": 0.49, "mean_states_per_eV_per_atom_in_ranges_from_the_fermi_level": {"−1.5 to 0 eV": 0.63, "−0.3 to 0 eV": 0.44, "0 to 0.3 eV": 0.51, "0 to 1.5 eV": 0.28}, "shares_at_the_fermi_level_percent": {"I 5p": 70, "Au 5d": 25, "Pd 4d": 1, "the rest": 3}, "states_at_the_fermi_level_per_eV_per_atom_of_its_element": {"Pd 4d": 0.082, "Au 5d": 0.49, "I 5p": 0.52}}, "structure": {"cell": {"a": 15.789, "b": 7.869, "c": 7.51, "beta": 117.62}, "sites": [["Pd", "2a", 0, 0, 0], ["Au", "2b", 0, 0.5, 0], ["Au", "4f", 0.25, 0.25, 0.5], ["I", "4i", 0.2435, 0, 0.7461], ["I", "4i", 0.2646, 0, 0.2632], ["I", "8j", -0.0093, 0.2375, 0.2337]], "relaxed_in": "r²SCAN+rVV10", "starting_structure": "a calculated one from the Alexandria database"}, "ground_state": {"method": "r²SCAN+rVV10", "program": "our DFT code", "energy_above_hull_meV_per_atom": 30, "magnetic_order": "none"}, "notes_on_the_results": {"notes": ["Within 1.5 eV of the Fermi level the density of states, per eV and atom and averaged over about 0.1 eV, is highest (1.33) at −1.05 eV. It stays above half of that from −1.28 to −0.88 eV. Unaveraged, it is under 0.002, as in a gap or a very light band, from about +1.32 to +1.52 eV.", "The remaining notes are on the crystal's structure and ground state.", "In our runs, under 1% of the halogen-rich crystals that began from a measured structure were metals without moments. So the real crystal may distort, split its valences or take moments, and have a gap, though HSE06 seldom opened one in such a metal's own structure."]}, "run_times": {"this_property": ["Our DFT code, r²SCAN+rVV10 single point with density of states (12 atoms, 150 k-points, 10×10×10 k-mesh for the density of states): 2.2 min on 16 vCPUs (Intel Xeon)."]}}